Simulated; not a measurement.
{"formula": "Ba3V2O8", "space_group": "R-3m", "property": "vacancy", "of": {"defect": "V vacancy", "charge": 0}, "method": {"name": "r²SCAN supercell, relaxed in a fixed cell", "program": "dft", "known_error": "In 25 pure metals the vacancy's energy was 0.3 eV from the measured one on average and up to 1.1 eV off, and five vacancies other than O's in compounds with a gap were 0.2 to 1.1 eV too low; no alloy or metallic compound was checked, and of magnetic compounds only two oxides, whose O vacancies were 0.3 and 0.9 eV too high."}, "notes": ["It is in a supercell of 78 atoms that repeats every 11.4 Å.", "In the compound the chemical potential of V is at most its element's, and wherever it is lower, the vacancy costs less by as much.", "Only the neutral defect was calculated, though in a crystal with a gap a charged one may cost less.", "The remaining notes are on the crystal's structure and ground state.", "In our tests on thirteen oxides of pentavalent V, the gap in r²SCAN was from 13% narrower than the measured one to 30% wider, and more often wider."], "values": {"formation_energy_with_its_atom_put_in_its_element_eV": 13.29, "the_same_with_no_atom_moved_eV": 17.21, "element_as": "bcc V (space group Im-3m)", "change_of_net_moment_muB": 1.0}, "structure": {"cell": {"a": 5.79, "c": 21.344}, "sites": [["Ba", "3a", 0, 0, 0], ["Ba", "6c", 0, 0, 0.2051], ["V", "6c", 0, 0, 0.4072], ["O", "6c", 0, 0, 0.3276], ["O", "18h", 0.161, 0.839, 0.5657]], "relaxed_in": "r²SCAN", "starting_structure": "a measured one from the Crystallography Open Database"}, "ground_state": {"method": "r²SCAN", "program": "dft", "energy_above_hull_meV_per_atom": 0, "magnetic_order": "none"}, "notes_on_the_results": {"notes": ["Relaxing moves the nearest atoms: 4 O by between 1.41 Å inwards and 0.35 Å outwards. The distances that shorten by 0.4 Å or more, to under 3.6 Å, are 2 O–O from 2.79 to 1.41 Å, 1 Ba–O from 4.40 to 3.28 Å, 2 Ba–O from 4.40 to 3.41 Å and 2 O–O from 2.79 to 2.34 Å.", "The crystal's gap in r²SCAN is 4.19 eV, and the vacancy leaves 4.0 electrons in it, about 0.8 eV above the valence band (from 0.5 to 1.0 eV in this cell), and 2.0 electrons in it, about 1.5 eV above the valence band, and 1.0 empty states in it, about 2.8 eV above the valence band. Further filled levels lie up to about 0.3 eV above the valence band.", "A learned potential (PET-OMat) gave DFT its first guess. It also pushed the atoms around this vacancy to look for other minima, and the lowest that it reached in that way led DFT to the same energy as another starting structure. Three further starting structures for DFT had a new bond or two between the vacancy's anions. Those gave no clearly lower form. Also relaxed: the same site from a starting structure with bonded anions, 0.09 eV higher (its largest move is O's 1.75 Å, its shortest new contact is O–O at 1.38 Å and its highest filled level lies about 2.2 eV above the valence band); the same site from the undistorted crystal, 0.18 eV higher (its largest move is O's 1.75 Å, its shortest new contact is O–O at 1.38 Å and its highest filled level lies about 2.2 eV above the valence band)."]}, "run_times": {"this_property": ["The learned potential PET-OMat, relaxations of a supercell with a vacancy (77 atoms, 1 defect position): 3.6 min on 16 vCPUs (AMD EPYC).", "r²SCAN relaxation in a fixed cell, 4 runs (8 k-points): from 5 s (77 atoms, 7 steps) to 12 s (77 atoms, 30 steps) on one H100 GPU, summing to 30 s.", "r²SCAN relaxation in a fixed cell, 9 runs (77 atoms, 8 k-points): from 48 s (7 steps) to 2.8 min (18 steps) on 16 vCPUs, summing to 18 min.", "r²SCAN single point, 4 runs: from 6 s (13 atoms, 48 k-points) to 4.4 min (77 atoms, 8 k-points, spin-polarised) on 4 vCPUs, summing to 7.5 min.", "r²SCAN single point, 13 runs (77 atoms, spin-polarised): from 35 s to 2.5 min (both of those: 8 k-points) on 16 vCPUs, summing to 16 min.", "r²SCAN single point (77 atoms, 8 k-points, spin-polarised): 7 s on one H100 GPU.", "Together these used 11 vCPU-hours and 36 s of an H100.", "Its runs, timed or not, include those on the perfect crystal, but not any shared ones behind its element's energy."]}}